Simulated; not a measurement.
{"formula": "Rb3AuTe", "space_group": "P2_1/m", "property": "electric field gradients and quadrupole couplings", "method": {"name": "r²SCAN+rVV10", "program": "dft", "known_error": "These runs use's own PAW data, which differ from the ground state's."}, "notes": ["The gradients are for atoms at rest. Vzz is the tensor's principal value of largest size. A coupling is the size of eQVzz/h, for the isotope's tabulated quadrupole moment Q (Stone, IAEA, INDC(NDS)-0833, 2021). A site's number counts its element's sites in the structure's order.", "Spin–orbit coupling is left out, which can move the gradients at and beside Au and Te. In our tests it moved some heavy elements' by next to nothing, and Bi's in Bi₂Se₃ by over half.", "The remaining notes are on the crystal's structure and ground state.", "Without spin–orbit coupling, a narrow gap in r²SCAN+rVV10 of a compound of Sb, Te, Hg or Tl can be too wide as well as too narrow."], "caution": "Some of these results are doubtful; see the notes after them.", "values": {"sites": {"Rb1": {"Vzz_1e21_V_per_m2": 2.42, "asymmetry": 0.36, "isotope": "87Rb", "quadrupole_coupling_size_MHz": 7.83, "highest_NQR_line_MHz": 4.0}, "Rb2": {"Vzz_1e21_V_per_m2": -4.94, "asymmetry": 0.32, "isotope": "87Rb", "quadrupole_coupling_size_MHz": 15.9, "highest_NQR_line_MHz": 8.11}, "Rb3": {"Vzz_1e21_V_per_m2": -2.88, "asymmetry": 0.85, "isotope": "87Rb", "quadrupole_coupling_size_MHz": 9.31, "highest_NQR_line_MHz": 5.18}, "Au": {"Vzz_1e21_V_per_m2": -24.3, "asymmetry": 0.83, "Vzz_axis": "along b", "isotope": "197Au", "quadrupole_coupling_size_MHz": 321, "highest_NQR_line_MHz": 178}, "Te": {"Vzz_1e21_V_per_m2": -5.13, "asymmetry": 0.92}}}, "structure": {"cell": {"a": 8.997, "b": 5.231, "c": 9.494, "beta": 113.98}, "sites": [["Rb", "2e", 0.0582, 0.25, 0.2127], ["Rb", "2e", 0.3207, 0.25, 0.9223], ["Rb", "2e", 0.6395, 0.25, 0.4166], ["Au", "2e", 0.0492, 0.25, 0.5594], ["Te", "2e", 0.6718, 0.25, 0.8195]], "relaxed_in": "r²SCAN+rVV10", "starting_structure": "a calculated one from the Alexandria database"}, "ground_state": {"method": "r²SCAN+rVV10", "program": "dft", "energy_above_hull_meV_per_atom": 17, "magnetic_order": "none"}, "notes_on_the_results": {"notes": ["By Löwdin's projections in the DFT code, Au's d orbitals hold 9.91 electrons, and dxy + dx²−y² − (dxz + dyz)/2 − dz² is +0.03, with z along the axis of Vzz. These counts move charge from anions to cations, so they compare only between sites with like neighbours, and to about 0.03 electron. A positive imbalance makes Vzz more positive, but uneven p orbitals, which aren't counted, often outweigh it.", "The gradient at Au is less sure than the known error says. Those of linear gold(I) were 11 to 38% too small, and those of square-planar gold(III) up to 1.9 mm/s off, most of all where the measured one is near zero.", "Where the asymmetry is near 1, Vzz's sign and axis say little."]}, "run_times": {"this_property": ["r²SCAN+rVV10 single point with electric field gradients (10 atoms, 96 k-points): 21 s on 4 vCPUs (Intel Xeon).", "r²SCAN+rVV10 single point (10 atoms, 96 k-points): 10 s on 16 vCPUs (AMD EPYC).", "Together these used 4.1 vCPU-minutes."]}}